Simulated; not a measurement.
{"material": "amorphous Al₆₅B₂₄Ge₁₁ oxide", "family": "silicate glasses and oxynitrides", "design": {"base": "Al", "second": "Ge", "second_percent": 11, "third": "B", "third_percent": 24, "fourth": null, "fourth_percent": 0, "nitrogen": 0}, "nominal_atomic_percent": {"Al": 25.44, "B": 9.39, "Ge": 4.31, "O": 60.86}, "method": "One cell of this glass, which learned potentials quenched from the melt and DFT then relaxed. One cell's values scatter about the glass's. Springs kept the hot anions from pairing. So fast a quench leaves more disorder than a real glass has, and the composition may really crystallise or unmix. VASP then calculated the cells in r²SCAN+rVV10 at one k-point, without spin. A cell counts as relaxed if no force is over 0.15 eV/Å. A learned potential proposes how the ions follow a strain or a field, and directions in which it slides are pinned. That can leave one cell's modulus a fifth too high. The moduli are Voigt's averages, an upper bound. Neighbours are counted within 1.32 times the cation's usual distance to its three nearest anions, and their means are over the cations. The mean bond length averages each kind of bond's median. The formation energy is from the elements' crystals and molecules, whose runs had their own cutoff and k-meshes, with no correction. The electrons' responses are plain r²SCAN's. The spectrum is of independent electrons on a finer mesh, with the empty bands raised by HSE06's shift. Tauc's line is fitted where α is 30,000 to 200,000 per cm, and no gap is given where it ends well below the cells' lowest transitions. The index is at 633 nm, from ε∞ in a finite field, with that spectrum's dispersion.", "check_against_measurements": {"summary": "Against measurements on dense films and bulk glasses of oxides and oxynitrides, this method's mean error, and its root-mean-square error in a change, were: density 1% low and 5% (45 cases); Young's modulus 18% low and 21% (29 cases); index 1% high and 3% (34 cases); dielectric constant κ 3% low and 37% (76 cases); Tauc gap 13% low and 23% (31 cases, and 1 with no value). Over amorphous materials of all sorts, they were 1% high and 2% for 50 bond lengths, and 1% high and 13% for 53 coordination numbers. No formation energy or thermal conductivity was compared.", "properties": {"density": {"bar": "met", "least_change_taken_as_resolved": "12%"}, "Young's modulus": {"bar": "missed, with an error in a change of 21% (23% among films), against a bar of 11% and 64% for predicting no change", "least_change_taken_as_resolved": "26%"}, "refractive index": {"bar": "missed, with an error in a change of 4.1% among films, against a bar of 3.5% and 19% for predicting no change", "least_change_taken_as_resolved": "7%"}, "dielectric constant κ": {"bar": "missed, with an error in a change of 37% (45% among films), against a bar of 15% and 90% for predicting no change", "least_change_taken_as_resolved": "57%"}, "Tauc gap": {"bar": "missed, with an error in a change of 23%, against a bar of 9% and 39% for predicting no change", "least_change_taken_as_resolved": "26%"}, "mean bond length": {"bar": "missed, with an error in a change of 2.7% among films, against a bar of 2% and 22% for predicting no change", "least_change_taken_as_resolved": "4%"}, "mean coordination number": {"bar": "missed, with an error in a change of 13% (15% among films), against a bar of 10% and 69% for predicting no change", "least_change_taken_as_resolved": "17%"}}}, "atoms_in_the_cell": {"Al": 26, "B": 10, "Ge": 4, "O": 62}, "density_g_per_cm3": 3.059, "youngs_modulus_gpa": 135.708, "mean_coordination": 4.3, "mean_bond_length_angstrom": 1.74, "formation_energy_ev_per_atom": -2.878, "static_dielectric_constant": 7.011, "refractive_index": 1.642, "tauc_gap_ev": 5.507, "bulk_modulus_gpa": 100.996, "shear_modulus_gpa": 53.175, "electronic_dielectric_constant": 2.657, "hse06_gap_between_levels_at_gamma_ev": 5.145, "failures": [], "structure_from_the_learned_potential": {"cubic_cell_side_angstrom": 10.441, "positions_angstrom": {"Al": [[3.307, 8.278, 8.524], [1.815, 0.899, 0.901], [9.648, 5.843, 5.889], [7.492, 8.216, 6.096], [4.585, 2.297, 1.631], [4.712, 0.771, 7.295], [4.734, 9.034, 5.889], [1.859, 1.956, 3.901], [8.301, 2.958, 7.461], [8.879, 8.93, 9.178], [0.045, 6.204, 10.107], [7.28, 0.106, 7.707], [2.318, 10.164, 5.69], [2.562, 5.277, 8.025], [5.397, 6.217, 7.222], [6.8, 1.437, 9.927], [10.245, 6.986, 2.825], [6.174, 4.416, 2.459], [2.073, 6.987, 5.241], [3.476, 4.694, 5.152], [1.43, 9.228, 3.084], [7.913, 6.0, 3.888], [7.442, 0.637, 5.074], [4.626, 7.161, 3.269], [7.497, 8.06, 1.48], [9.995, 1.139, 9.538]], "B": [[6.141, 6.49, 9.807], [9.878, 9.518, 1.234], [0.917, 9.728, 7.905], [5.873, 3.642, 6.273], [4.355, 4.836, 0.079], [3.207, 8.66, 1.069], [8.434, 3.111, 3.621], [0.58, 7.266, 8.036], [5.874, 9.661, 3.344], [10.187, 2.578, 1.91]], "Ge": [[8.445, 3.837, 0.078], [0.514, 3.019, 6.873], [4.622, 1.826, 4.321], [2.769, 2.548, 9.236]], "O": [[3.496, 1.423, 2.913], [9.891, 2.26, 8.092], [9.582, 2.46, 0.636], [3.423, 4.368, 9.54], [7.608, 4.236, 3.763], [8.035, 9.411, 4.962], [0.332, 7.017, 6.63], [4.928, 4.724, 6.22], [1.336, 1.543, 9.698], [7.854, 8.859, 7.748], [0.426, 6.512, 1.275], [9.55, 4.829, 9.718], [2.922, 8.501, 5.605], [4.959, 6.035, 10.394], [0.073, 0.123, 0.667], [1.008, 2.038, 2.197], [3.352, 8.655, 10.185], [6.054, 1.681, 0.954], [6.452, 6.067, 8.561], [3.5, 6.199, 4.246], [5.364, 3.031, 3.181], [6.472, 9.227, 2.234], [10.258, 9.008, 2.42], [8.841, 8.897, 0.566], [8.224, 0.399, 9.44], [9.851, 5.802, 4.148], [5.766, 7.614, 6.251], [1.219, 7.648, 3.83], [0.802, 2.392, 5.316], [1.551, 0.139, 4.175], [5.068, 8.764, 4.064], [1.305, 6.222, 8.798], [7.342, 4.526, 1.15], [1.521, 8.465, 8.084], [8.207, 1.921, 4.122], [9.871, 7.453, 8.933], [6.071, 10.254, 6.327], [9.62, 4.222, 6.657], [6.901, 7.398, 0.005], [10.267, 9.978, 8.642], [7.995, 1.355, 6.691], [6.042, 6.087, 3.162], [1.748, 3.635, 8.002], [7.61, 2.93, 9.247], [3.781, 6.651, 7.915], [1.39, 0.174, 7.05], [5.969, 0.525, 3.846], [8.421, 7.103, 2.606], [4.077, 9.507, 7.589], [3.847, 0.577, 5.561], [5.92, 0.81, 8.594], [8.027, 6.569, 5.638], [9.565, 3.33, 2.817], [3.697, 7.785, 1.951], [4.626, 4.118, 1.199], [3.153, 3.088, 4.622], [3.701, 2.023, 7.929], [3.309, 1.877, 0.424], [7.006, 3.956, 6.846], [5.531, 2.394, 5.82], [2.372, 9.714, 1.619], [2.24, 5.402, 6.199]]}}, "structure_relaxed_by_dft": {"cubic_cell_side_angstrom": 10.433, "positions_angstrom": {"Al": [[3.313, 8.277, 8.513], [1.819, 0.903, 0.898], [9.638, 5.837, 5.891], [7.481, 8.204, 6.094], [4.58, 2.296, 1.634], [4.714, 0.779, 7.276], [4.721, 9.03, 5.883], [1.866, 1.953, 3.89], [8.3, 2.952, 7.454], [8.859, 8.92, 9.18], [0.047, 6.205, 10.101], [7.273, 0.106, 7.697], [2.304, 10.161, 5.689], [2.568, 5.273, 8.029], [5.394, 6.207, 7.211], [6.792, 1.432, 9.922], [10.236, 6.987, 2.829], [6.164, 4.415, 2.463], [2.065, 6.979, 5.246], [3.465, 4.689, 5.148], [1.44, 9.209, 3.085], [7.905, 5.997, 3.887], [7.452, 0.624, 5.062], [4.613, 7.155, 3.268], [7.495, 8.054, 1.474], [9.988, 1.136, 9.538]], "B": [[6.142, 6.493, 9.794], [9.876, 9.513, 1.241], [0.918, 9.73, 7.909], [5.865, 3.63, 6.277], [4.357, 4.838, 0.085], [3.21, 8.654, 1.061], [8.43, 3.109, 3.62], [0.585, 7.264, 8.034], [5.866, 9.65, 3.338], [10.186, 2.585, 1.899]], "Ge": [[8.427, 3.842, 0.074], [0.516, 3.007, 6.871], [4.624, 1.816, 4.319], [2.768, 2.548, 9.227]], "O": [[3.496, 1.417, 2.904], [9.881, 2.258, 8.097], [9.573, 2.462, 0.625], [3.442, 4.369, 9.526], [7.602, 4.235, 3.764], [8.024, 9.386, 4.948], [0.332, 7.014, 6.625], [4.921, 4.716, 6.213], [1.34, 1.53, 9.686], [7.844, 8.853, 7.74], [0.428, 6.51, 1.28], [9.535, 4.837, 9.708], [2.91, 8.496, 5.61], [4.971, 6.037, 10.402], [0.069, 0.137, 0.678], [1.016, 2.048, 2.187], [3.37, 8.656, 10.171], [6.051, 1.68, 0.96], [6.447, 6.051, 8.55], [3.493, 6.197, 4.251], [5.365, 3.027, 3.186], [6.463, 9.207, 2.229], [10.257, 8.995, 2.426], [8.843, 8.886, 0.572], [8.213, 0.4, 9.436], [9.842, 5.799, 4.15], [5.755, 7.607, 6.242], [1.217, 7.634, 3.833], [0.809, 2.388, 5.306], [1.553, 0.137, 4.165], [5.048, 8.758, 4.06], [1.31, 6.218, 8.8], [7.324, 4.536, 1.147], [1.528, 8.464, 8.083], [8.198, 1.913, 4.112], [9.864, 7.453, 8.929], [6.074, 10.24, 6.315], [9.612, 4.214, 6.645], [6.906, 7.418, 10.418], [10.252, 9.969, 8.644], [7.996, 1.35, 6.68], [6.036, 6.088, 3.17], [1.745, 3.635, 8.007], [7.594, 2.928, 9.236], [3.784, 6.647, 7.912], [1.391, 0.191, 7.056], [5.969, 0.522, 3.842], [8.415, 7.095, 2.601], [4.084, 9.507, 7.579], [3.845, 0.56, 5.548], [5.917, 0.822, 8.579], [8.016, 6.559, 5.64], [9.557, 3.332, 2.809], [3.677, 7.776, 1.958], [4.621, 4.118, 1.209], [3.147, 3.086, 4.61], [3.696, 2.023, 7.91], [3.311, 1.883, 0.421], [7.005, 3.946, 6.841], [5.514, 2.376, 5.837], [2.364, 9.71, 1.61], [2.236, 5.398, 6.204]]}}, "run_times": ["melt and quench on the learned potential PET-MAD-S 1.6 (with VASP's single points, to correct its pressure), 6 runs (97 to 102 atoms): 7,412 to 10,510 s each on 4 vCPUs (AMD EPYC).", "r²SCAN+rVV10 relaxation in VASP, 6 runs (97 to 102 atoms): 358 to 660 s each on 16 vCPUs (AMD EPYC, Intel Xeon).", "r²SCAN response to a field in VASP, 4 runs (97 to 102 atoms): 810 to 1,835 s each on 16 vCPUs (AMD EPYC, Intel Xeon).", "r²SCAN+rVV10 force constants in VASP, 4 runs (97 to 102 atoms): 798 to 1,101 s each on 16 vCPUs (AMD EPYC).", "r²SCAN+rVV10 elastic constants in VASP, 6 runs (97 to 102 atoms): 1,067 to 1,638 s each on 16 vCPUs (AMD EPYC, Intel Xeon).", "HSE06 levels in VASP, 4 runs (97 to 102 atoms): 117 to 170 s each on 16 vCPUs (AMD EPYC).", "r²SCAN optical spectrum in VASP, 4 runs (97 to 102 atoms): 650 to 994 s each on 16 vCPUs (AMD EPYC, Intel Xeon)."]}